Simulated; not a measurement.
{"material": "amorphous SiO₂/largely crystalline HfO₂ with an oxide layer of 75% Ac and 25% Ga", "family": "dipole layers between amorphous silica and largely crystalline hafnia", "design": {"dopant": "Ac", "codopant": "Ga", "share": 25}, "added_cations_1e14_per_cm2": {"Ac": 5.44, "Ga": 1.81}, "method": "Learned potentials made this structure. NEP89 quenched the two films, and PET-MAD relaxed them, and then, with every mass set to 25 u, melted the middle of the stack at 5000 K, held it at 3200 K for 4.5 ps, cooled it to 1400 K in 9 ps and then to 100 K, and relaxed it. r²SCAN at 500 eV (PAW, Γ point, dipole correction) then relaxed it for up to 12 steps, towards 0.12 eV/Å. Atoms tagged 0 stayed where the potentials put them, and those tagged 2 moved as one body. The undoped stacks' and crystalline oxides' values were calculated beforehand in the DFT code, with the same PAW files. A threshold shift is the vacuum step of a blank, which is the same stack with a layer of HfO₂, less this stack's.", "check_against_measurements": "This method missed its check: for six elements, differences between mean shifts were 0.32 V off, where 0.25 was allowed and predicting no change gives 0.44. That supports a large change's direction, and not its size. The other quantities are unchecked. No measured shift was compared for Ac. No measured shift was compared for Ga.", "limits": "There is no silicon channel, gate metal or fixed charge, and the layer was put at the interface by hand. The potentials have no explicit long-range electrostatics. PET-MAD's energies favour large dipoles more than r²SCAN's do, so it probably exaggerates differences between layers. The slab's free faces can set its gap. The melt's height is fixed by an assumed volume for each oxide, which the added thickness mostly repeats.", "note": "This is one small glass. Its step scatters from glass to glass by 0.6 to 1.2 V, depending on the layer, so only the mean of many is a prediction. A state's shares are as the DFT code divides it among the atoms, and another division would give other shares.", "zero_of_the_shifts": "The blank only adds HfO₂ to HfO₂, which should shift nothing, yet its vacuum step lies 0.26 ± 0.05 V from that of the stack with no layer, for an unknown cause. So the zero of these shifts is unsure by about that much, and those from the blank were mostly more negative than the measured ones.", "threshold_shift_of_all_cells_V": {"mean": -0.491, "standard_error": 0.072, "cells": 126, "mean_from_the_stack_with_no_layer": -0.238}, "r2SCAN": {"vacuum_step_hafnia_less_silica_eV": 0.523, "slab_gap_eV": 3.258, "highest_filled_state_shares": {"Si": 0.0, "O": 0.95, "Hf": 0.04, "Ac": 0.0, "Ga": 0.0}, "lowest_empty_state_shares": {"Si": 0.39, "O": 0.59, "Hf": 0.0, "Ac": 0.01, "Ga": 0.01}, "threshold_shift_V": -1.764, "largest_force_left_eV_per_angstrom": 1.224, "dopants": {"Ac": {"effective_coordination_number": 5.82, "oxygen_bond_angstrom": 2.53, "share_of_its_oxygens_on_Si": 0.41, "share_of_its_oxygens_on_Hf": 0.52}, "Ga": {"effective_coordination_number": 3.95, "oxygen_bond_angstrom": 1.878, "share_of_its_oxygens_on_Si": 0.56, "share_of_its_oxygens_on_Hf": 0.33}}, "Si_O_Si_bridges": 42, "oxygens_on_one_Si": 11, "O_O_bonds": 0}, "structure_from_the_learned_potentials": {"cell_angstrom": [10.5, 10.5, 30.0], "elements": "Si Si O O O O Si Si O Si Si Si O O Si O O O O O Si Si Si O Si Si O O Si Si O Si O O O O O Si Si O O O O O O O O O O O Si O Si O O O Si O O O Si O O O O O O O O Si Si O O O O O Hf Hf Hf O O O Hf O O O O O Hf O Hf O Hf O O O O Hf O O Hf O Hf Hf Hf O O Hf Hf O Hf O O O O O Hf O O O O O Hf Hf Hf O Hf O Hf O O O O O O Hf O O O O O Hf O Hf O O O O O O O O Ac Ac Ac Ac O O O O Ac Ga Ac Ga", "tags": "11101110100010000010101010011111000100001110011001001010010111100110010111211111121212222121212112221222111211222212111221212112221111222222112111111111111111111111", "positions_angstrom": [[9.013, 0.506, 15.85], [8.178, 1.008, 9.435], [2.002, 5.77, 9.852], [2.651, 1.291, 7.487], [9.585, 10.014, 14.692], [7.63, 10.344, 16.443], [0.526, 9.681, 13.989], [8.625, 1.405, 6.378], [0.401, 5.715, 12.556], [2.862, 2.906, 7.418], [1.826, 6.92, 8.771], [10.411, 3.842, 6.328], [1.812, 10.424, 14.66], [6.499, 3.457, 7.651], [7.624, 4.631, 7.695], [4.256, 3.054, 6.496], [7.015, 5.874, 6.871], [8.949, 10.359, 5.955], [0.355, 10.23, 12.447], [7.37, 8.236, 5.83], [9.416, 0.206, 11.884], [3.783, 0.12, 7.525], [2.486, 4.297, 10.317], [3.461, 9.398, 6.494], [7.503, 8.261, 12.036], [7.291, 8.768, 9.036], [8.755, 1.414, 8.021], [7.477, 3.557, 13.64], [8.794, 2.628, 13.715], [7.749, 3.903, 10.494], [8.321, 9.612, 12.212], [3.528, 4.905, 13.304], [2.096, 7.242, 5.625], [6.136, 8.044, 8.146], [7.091, 1.838, 5.892], [10.225, 3.408, 13.513], [9.135, 4.276, 7.241], [0.604, 6.722, 6.112], [6.324, 7.329, 6.682], [3.176, 3.6, 8.876], [8.686, 1.995, 15.194], [8.808, 1.519, 12.575], [7.582, 2.337, 10.104], [7.843, 4.937, 9.259], [9.776, 2.42, 5.746], [7.437, 7.962, 10.433], [1.7, 8.351, 9.621], [1.421, 3.504, 6.911], [3.222, 7.095, 7.947], [6.427, 4.158, 11.405], [3.409, 7.758, 6.469], [8.639, 8.682, 8.077], [6.087, 3.341, 12.779], [4.869, 7.239, 5.96], [3.209, 9.574, 11.595], [10.0, 7.893, 5.847], [8.78, 8.806, 6.428], [3.776, 6.468, 13.721], [7.026, 10.352, 9.284], [2.645, 4.171, 14.423], [0.037, 4.241, 12.069], [5.096, 4.332, 13.64], [1.144, 3.604, 11.006], [5.224, 0.85, 7.3], [3.758, 9.966, 8.986], [9.105, 4.124, 11.328], [3.409, 4.533, 11.667], [0.204, 5.249, 5.491], [0.657, 6.54, 7.729], [2.882, 9.297, 10.126], [5.748, 2.313, 6.779], [9.453, 0.46, 10.295], [3.785, 2.394, 20.618], [6.314, 2.371, 20.832], [7.99, 2.416, 24.503], [9.046, 9.415, 20.778], [5.663, 10.137, 16.932], [4.914, 4.157, 20.322], [4.908, 7.665, 20.248], [3.75, 5.901, 20.532], [6.227, 5.989, 20.506], [2.74, 5.921, 24.497], [10.087, 7.623, 20.342], [10.431, 2.419, 24.446], [3.629, 0.634, 18.753], [7.992, 5.915, 24.498], [2.733, 9.42, 24.501], [10.385, 7.672, 22.489], [9.136, 7.668, 24.076], [1.025, 7.622, 18.917], [6.549, 9.416, 22.976], [1.05, 2.397, 20.83], [9.137, 0.665, 24.078], [1.027, 5.861, 20.812], [7.662, 4.163, 22.686], [3.518, 7.58, 18.659], [8.745, 7.935, 18.722], [3.883, 0.667, 24.076], [5.135, 0.666, 22.491], [7.664, 0.664, 22.69], [2.317, 2.333, 19.186], [5.136, 7.665, 22.489], [3.883, 7.669, 24.073], [3.886, 4.168, 24.078], [10.196, 0.664, 20.431], [6.31, 9.425, 20.833], [6.031, 8.453, 18.43], [1.3, 5.921, 22.97], [7.672, 9.503, 19.303], [0.974, 4.082, 18.853], [6.55, 5.915, 22.975], [7.663, 7.667, 22.688], [5.135, 4.166, 22.493], [10.387, 0.667, 22.49], [1.036, 9.409, 20.828], [10.432, 5.92, 24.443], [2.266, 5.892, 19.112], [1.108, 0.633, 18.968], [8.84, 3.812, 18.356], [2.413, 7.671, 22.682], [2.415, 0.67, 22.685], [3.786, 9.372, 20.586], [6.549, 2.413, 22.976], [7.614, 2.386, 19.218], [1.297, 9.421, 22.971], [3.516, 4.085, 18.741], [4.902, 0.654, 20.372], [10.427, 9.421, 24.446], [1.3, 2.419, 22.973], [2.738, 2.42, 24.502], [5.029, 8.765, 15.534], [4.943, 1.073, 15.825], [6.116, 3.757, 18.673], [2.069, 5.62, 16.99], [5.174, 9.416, 24.444], [9.137, 4.164, 24.074], [5.18, 2.416, 24.45], [5.182, 5.92, 24.449], [7.985, 9.416, 24.509], [2.414, 4.169, 22.686], [9.036, 5.85, 20.276], [10.12, 4.185, 20.363], [10.386, 4.165, 22.488], [2.299, 9.36, 19.174], [6.053, 8.502, 12.709], [0.69, 8.066, 14.123], [8.265, 7.115, 12.932], [5.538, 1.857, 12.755], [8.759, 0.688, 18.937], [9.486, 5.851, 15.365], [6.257, 0.688, 18.731], [5.693, 5.567, 16.405], [4.349, 3.546, 16.424], [4.569, 10.372, 13.551], [0.304, 4.045, 16.389], [6.188, 6.658, 14.469], [2.266, 9.505, 17.096], [10.287, 0.909, 16.721], [9.005, 2.489, 20.676], [2.187, 2.297, 16.958], [2.668, 7.526, 15.856], [9.928, 6.667, 13.8], [7.434, 5.914, 18.29], [1.592, 0.591, 16.53]]}, "structure_after_r2SCAN": {"cell_angstrom": [10.5, 10.5, 30.0], "elements": "Si Si O O O O Si Si O Si Si Si O O Si O O O O O Si Si Si O Si Si O O Si Si O Si O O O O O Si Si O O O O O O O O O O O Si O Si O O O Si O O O Si O O O O O O O O Si Si O O O O O Hf Hf Hf O O O Hf O O O O O Hf O Hf O Hf O O O O Hf O O Hf O Hf Hf Hf O O Hf Hf O Hf O O O O O Hf O O O O O Hf Hf Hf O Hf O Hf O O O O O O Hf O O O O O Hf O Hf O O O O O O O O Ac Ac Ac Ac O O O O Ac Ga Ac Ga", "tags": "11101110100010000010101010011111000100001110011001001010010111100110010111211111121212222121212112221222111211222212111221212112221111222222112111111111111111111111", "positions_angstrom": [[9.66, 0.375, 15.708], [8.156, 1.033, 9.438], [1.997, 5.731, 9.804], [2.651, 1.291, 7.487], [10.161, 10.061, 14.395], [8.571, 9.912, 16.448], [1.036, 9.757, 13.577], [8.625, 1.405, 6.378], [0.49, 5.633, 12.254], [2.862, 2.906, 7.418], [1.826, 6.92, 8.771], [10.411, 3.842, 6.328], [2.362, 10.32, 14.319], [6.499, 3.457, 7.651], [7.624, 4.631, 7.695], [4.256, 3.054, 6.496], [7.015, 5.874, 6.871], [8.949, 10.359, 5.955], [0.78, 10.535, 12.132], [7.37, 8.236, 5.83], [9.705, 0.225, 11.763], [3.783, 0.12, 7.525], [2.544, 4.278, 10.281], [3.461, 9.398, 6.494], [7.867, 8.152, 11.962], [7.291, 8.768, 9.036], [8.755, 1.414, 8.021], [7.494, 3.285, 13.713], [8.883, 2.452, 13.735], [7.81, 3.888, 10.487], [8.992, 9.295, 12.032], [3.612, 4.786, 13.095], [2.096, 7.242, 5.625], [6.136, 8.044, 8.146], [7.091, 1.838, 5.892], [10.236, 3.341, 13.442], [9.135, 4.276, 7.241], [0.604, 6.722, 6.112], [6.324, 7.329, 6.682], [3.176, 3.6, 8.876], [8.932, 1.806, 15.22], [8.839, 1.345, 12.578], [7.489, 2.351, 10.053], [7.843, 4.937, 9.259], [9.776, 2.42, 5.746], [7.579, 7.893, 10.357], [1.721, 8.344, 9.604], [1.421, 3.504, 6.911], [3.222, 7.095, 7.947], [6.598, 4.244, 11.506], [3.409, 7.758, 6.469], [8.639, 8.682, 8.077], [6.161, 3.233, 12.72], [4.869, 7.239, 5.96], [3.426, 9.336, 11.58], [10.0, 7.893, 5.847], [8.78, 8.806, 6.428], [3.892, 6.328, 13.517], [7.026, 10.352, 9.284], [2.419, 4.073, 13.851], [0.142, 4.107, 11.991], [5.096, 4.107, 13.632], [1.289, 3.48, 10.973], [5.224, 0.85, 7.3], [3.758, 9.966, 8.986], [9.246, 3.927, 11.184], [3.638, 4.516, 11.454], [0.204, 5.249, 5.491], [0.657, 6.54, 7.729], [2.941, 9.234, 10.138], [5.748, 2.313, 6.779], [9.507, 0.574, 10.202], [4.795, 1.969, 19.965], [7.311, 2.17, 20.447], [9.022, 2.146, 24.063], [10.061, 9.183, 20.285], [6.316, 9.793, 16.727], [5.98, 3.924, 19.917], [5.943, 7.389, 19.861], [4.772, 5.624, 20.14], [7.241, 5.666, 20.133], [3.772, 5.65, 24.057], [11.107, 7.391, 19.889], [11.463, 2.149, 24.006], [4.889, -0.185, 18.061], [9.024, 5.644, 24.058], [3.765, 9.15, 24.061], [11.417, 7.401, 22.049], [10.168, 7.398, 23.636], [2.009, 7.305, 18.393], [7.581, 9.146, 22.536], [2.05, 2.169, 20.415], [10.169, 0.395, 23.638], [2.047, 5.614, 20.372], [8.694, 3.892, 22.246], [4.517, 7.331, 18.339], [9.844, 7.724, 18.235], [4.915, 0.397, 23.636], [6.167, 0.396, 22.051], [8.697, 0.393, 22.25], [3.208, 2.249, 18.756], [6.168, 7.395, 22.049], [4.915, 7.398, 23.633], [4.918, 3.898, 23.638], [11.218, 0.408, 20.004], [7.361, 9.152, 20.383], [7.062, 8.096, 18.074], [2.332, 5.65, 22.53], [8.708, 9.271, 18.745], [1.974, 3.842, 18.455], [7.582, 5.644, 22.535], [8.696, 7.397, 22.248], [6.167, 3.896, 22.053], [11.419, 0.397, 22.05], [2.055, 9.131, 20.357], [11.464, 5.65, 24.003], [3.306, 5.631, 18.673], [2.201, 0.446, 18.529], [9.862, 3.594, 18.096], [3.445, 7.401, 22.242], [3.447, 0.4, 22.244], [4.778, 9.091, 20.248], [7.581, 2.143, 22.536], [8.629, 2.131, 18.875], [2.329, 9.15, 22.531], [4.544, 3.865, 18.369], [5.931, 0.279, 19.95], [11.46, 9.15, 24.005], [2.332, 2.149, 22.533], [3.77, 2.15, 24.062], [5.45, 8.553, 15.374], [5.962, 0.791, 15.503], [7.136, 3.481, 18.249], [3.08, 5.31, 16.59], [6.206, 9.146, 24.004], [10.169, 3.894, 23.633], [6.212, 2.146, 24.01], [6.214, 5.65, 24.009], [9.017, 9.146, 24.069], [3.446, 3.899, 22.246], [10.038, 5.654, 19.894], [11.079, 3.962, 19.945], [11.418, 3.895, 22.048], [3.317, 8.996, 18.721], [6.462, 8.553, 12.623], [1.047, 8.136, 13.476], [8.505, 6.933, 12.886], [5.635, 1.786, 12.432], [9.828, 0.492, 18.514], [10.692, 6.039, 15.291], [7.275, 0.492, 18.41], [6.843, 5.261, 16.047], [5.665, 3.196, 16.253], [4.899, 10.268, 13.493], [1.219, 3.753, 15.938], [6.273, 6.579, 14.257], [2.812, 9.239, 16.71], [11.044, 1.006, 16.276], [10.023, 2.213, 20.334], [3.198, 2.034, 16.6], [2.508, 7.27, 15.487], [10.321, 6.701, 13.569], [8.54, 5.714, 17.787], [2.287, 0.426, 16.371]]}, "run_times": ["melt and quench of 2 cells with the learned potential PET-MAD, 64 runs (164 atoms): 3,773 to 7,438 s each on 4 vCPUs (AMD EPYC).", "r²SCAN relaxation, 128 runs (164 atoms): 340 to 8,489 s each on 16 vCPUs (AMD EPYC, Intel Xeon).", "HSE06 single point, 4 runs (164 atoms): 819 to 1,460 s each on 16 vCPUs (AMD EPYC)."]}